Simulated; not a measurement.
{"formula": "C6H2BrF3", "space_group": "Pc", "property": "spin–orbit splittings at the band edges", "method": {"name": "r²SCAN with spin–orbit coupling", "program": "dft", "known_error": "In our tests on 11 semiconductors with no atom heavier than tellurium, r²SCAN's split-off energies were typically 5% under the measured ones (in Carrier and Wei, arXiv:cond-mat/0403409), while its gaps are usually too narrow, and its spin splittings have had only one test against measurement (Sakano et al., arXiv:1205.3005)."}, "notes": ["The bands, and so the gap, were made self-consistent with spin–orbit coupling, with no atom moved.", "Coordinates of k are in the reciprocal axes of the conventional cell.", "The remaining notes are on the crystal's structure and ground state.", "In a crystal of molecules, the gap in r²SCAN+rVV10 was typically 35 to 45% narrower than by G₀W₀ in our tests."], "values": {"r²SCAN_gap_without_the_coupling_eV": 4.47, "r²SCAN_gap_with_the_coupling_eV": 4.47, "valence_top_at": "Γ", "conduction_bottom_at": "near k = (0.42, 0, 0.17)", "valence_spin_splitting_meV": 0, "valence_spin_splitting_coefficient_α_eV_Å": "under 0.05", "conduction_spin_splitting_meV": 2}, "structure": {"cell": {"a": 5.912, "b": 3.798, "c": 13.401, "beta": 97.59}, "sites": [["C", "2a", 0, 0.0709, 0], ["C", "2a", 0.0195, 0.1251, 0.8989], ["C", "2a", 0.1659, 0.176, 0.0767], ["C", "2a", 0.2162, 0.2921, 0.8767], ["C", "2a", 0.3574, 0.3391, 0.0491], ["C", "2a", 0.3881, 0.4013, 0.9501], ["H", "2a", 0.1452, 0.1298, 0.1545], ["H", "2a", 0.5383, 0.4679, 0.4302], ["Br", "2a", 0.796, 0.9675, 0.7963], ["F", "2a", 0.2409, 0.3493, 0.7801], ["F", "2a", 0.5215, 0.4425, 0.122], ["F", "2a", 0.8147, 0.0929, 0.5244]], "relaxed_in": "r²SCAN+rVV10", "starting_structure": "a measured one from the Crystallography Open Database"}, "ground_state": {"method": "r²SCAN+rVV10", "program": "dft", "energy_above_hull_meV_per_atom": 290, "magnetic_order": "none"}, "notes_on_the_results": {"notes": ["Without the coupling, neither edge is a threefold level that lies clear of the other bands, so no split-off energy is given.", "Spins at the valence edge: the band's two branches lie within 1 meV of each other. Near Γ they have no splitting that is linear in k, or one with a coefficient under 0.05 eV Å. The fit gives about 0.048, which is too small to be resolved here.", "Spins at the conduction edge: the band's two branches lie 1.8 meV apart. The edge lies 0.111 Å⁻¹ from the zone-boundary point k = (0.5, 0, 0), where time reversal makes them meet, and 3.8 meV lower than the band there. That is more than the splitting, so the edge has been moved by something else, and no linear coefficient describes it.", "The remaining notes are on the crystal's structure and ground state.", "Its volume ends 5% smaller than in the measured structure from which it began. The calculation leaves out thermal and zero-point expansion."]}, "run_times": {"this_property": ["r²SCAN single point (24 atoms, 36 k-points): 13 s on 4 vCPUs (AMD EPYC).", "r²SCAN single point (24 atoms, 120 k-points): 8 s on 16 vCPUs (AMD EPYC).", "r²SCAN single point with band energies, 3 runs (24 atoms, 36 k-points): from 6 s (bands at 35 k-points) to 18 s (bands at 89 k-points) on 16 vCPUs (AMD EPYC), summing to 32 s.", "r²SCAN+SOC single point with band energies (24 atoms, 36 k-points, with a search for the band edges over many further k-points): 56 s on 16 vCPUs (AMD EPYC).", "Together these used 26 vCPU-minutes."]}}